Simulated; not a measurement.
{"formula": "CaAg2SiSe4", "space_group": "I222", "property": "relaxed structure and formation energy", "method": {"name": "r²SCAN+rVV10", "program": "dft", "known_error": "On compounds with a large volume per atom in our tests, it missed measured formation enthalpies by 0.06 eV per atom and volumes by 1.7% on average. Its competing phases and elements may have used one too. Put on one zero, their energies agreed within 0.13 meV per atom in nine of ten, but about one magnetic run in fifty ended in another state."}, "notes": ["A learned potential took the relaxation's first steps, and DFT finished it. No distortion of lower symmetry was looked for, except any that an order of spins or orbitals brings, so the crystal may be unstable against one.", "The hull is built from a list of measured and predicted phases of these elements, in the same method. Most of those were relaxed by a learned potential and then loosely by DFT, which in a few left the potential's cell as it was.", "In our tests the cohesive energies of 22 transition metals missed by 0.4 eV per atom on average, and a compound carries its elements' errors in proportion.", "The formation energy is relative to fcc Ag, fcc Ca, diamond Si and trigonal Se.", "Our list of phases has no other structure of this formula, so none was compared.", "r²SCAN+rVV10 puts Cu's and Ag's filled d levels too high, so such a compound's gap is typically 0.6 to 1.1 eV too narrow, and can close."], "caution": "Some of these results are doubtful; see the notes after them.", "values": {"formation_energy_eV_per_atom": -0.792, "energy_above_hull_meV_per_atom": 42, "cohesive_energy_eV_per_atom": 3.81, "band_gap_eV": 0.34, "gap_is_direct": false, "least_direct_gap_eV": 0.81, "density_g_per_cm3": 5.23, "volume_Å3_per_atom": 23.81, "magnetic_order": "none", "dimensions_of_bonding": 3, "is_polar": false, "nearest_neighbours_Å": {"Si–Se": 2.28, "Ag–Se": 2.61, "Ca–Se": 3.02}, "neighbours": {"Ag": "4 Se (2 at 2.61 and 2 at 2.82 Å) and 1 Ag at 2.96 Å [AgSe₄, with angles of 90, 93, 143 and 172°]", "Ca": "8 Se (4 at 3.02 and 4 at 3.48 Å) [CaSe₈ triangular dodecahedron]", "Si": "4 Se at 2.28 Å [SiSe₄ tetrahedron]", "Se": "1 Si at 2.28 Å, 2 Ag at 2.61 and 2.82 Å and 2 Ca at 3.02 and 3.48 Å"}, "shortest_distances_of_other_pairs_Å": {"Ca–Si": 3.67, "Ag–Si": 3.85, "Ag–Ca": 3.95}, "lowest_mixture_of_other_formulas": [{"formula": "Ag8SiSe6", "space_group": "Pmn2_1", "share_of_atoms": 0.469, "formation_energy_eV_per_atom": -0.23, "structure_is_from": "Alexandria"}, {"formula": "SiSe2", "space_group": "P2_1/c", "share_of_atoms": 0.281, "formation_energy_eV_per_atom": -0.504, "structure_is_by_analogy": true}, {"formula": "CaSe", "space_group": "Fm-3m", "share_of_atoms": 0.25, "formation_energy_eV_per_atom": -2.337, "structure_is_from": "the Materials Project"}], "energy_above_that_mixture_meV_per_atom": 42}, "structure": {"cell": {"a": 7.099, "b": 7.331, "c": 7.322}, "sites": [["Ag", "4g", 0, 0.2983, 0], ["Ca", "2b", 0.5, 0, 0], ["Si", "2c", 0, 0, 0.5], ["Se", "8k", 0.1851, 0.1773, 0.318]], "relaxed_in": "r²SCAN+rVV10", "before_relaxation": {"source": "a calculated one, made by putting other elements into a structure from the Materials Project or the Crystallography Open Database and relaxing it with the learned potential PET-OMat", "space_group": "I222", "cell": {"a": 7.05, "b": 7.376, "c": 7.771}, "sites": [["Ag", "4g", 0, 0.2994, 0], ["Ca", "2b", 0.5, 0, 0], ["Si", "2c", 0, 0, 0.5], ["Se", "8k", 0.1863, 0.1828, 0.3277]]}}, "notes_on_the_results": {"notes": ["With a gap as narrow as this crystal's, r²SCAN+rVV10 can put the wrong valley lowest, as it does in Ge.", "Through its 4 Se, Ag shares edges with 4 Ca, and corners with 4 Ag (Ag–Se–Ag 143°) and 4 Si. Through its 8 Se, Ca shares edges with 8 Ag and 2 Si, and corners with 8 Ca and 4 Si. Through its 4 Se, Si shares edges with 2 Ca, and corners with 8 Ag and 4 Ca.", "The SiSe₂ in the mixture lies 15 meV per atom below a measured form, which is in space group Ibam (COD 2107125).", "No moments survive from a start with parallel spins.", "The band gap is indirect, from the zone-boundary point k = (0, 1, 0) to Γ. The least direct gap lies at the zone-boundary point k = (0, 1, 0). Here k is in the reciprocal axes of the conventional cell."]}, "run_times": {"relaxation_and_ground_state": ["The learned potential PET-MAD, first guess at the structure, which DFT may not use (8 atoms): 12 s on 4 vCPUs (Intel Xeon).", "r²SCAN+rVV10 single point, 5 runs (8 atoms): from 8 s (4×4×4 k-mesh, light settings) to 18 s (6×6×6 k-mesh) on 4 vCPUs (AMD EPYC), summing to 70 s.", "r²SCAN+rVV10 relaxation (8 atoms, 108 k-points, 7 steps): 11 s on 16 vCPUs (AMD EPYC).", "r²SCAN+rVV10 single point with band energies (8 atoms, 108 k-points, bands at 102 k-points): 11 s on 16 vCPUs (AMD EPYC).", "r²SCAN+rVV10 single point with band energies (8 atoms, 108 k-points, bands at 8 k-points): 13 s on 4 vCPUs (AMD EPYC).", "Together these used 12 vCPU-minutes."]}}